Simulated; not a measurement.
{"formula": "HfTi2Ni2Pd2As4", "space_group": "Pm", "property": "Bader charges", "method": {"name": "r²SCAN, with Bader's analysis of the density", "program": "our DFT code", "known_error": "In our tests on over 100 crystals, our DFT code's and VASP's mean charges of an element differed by 0.01 e in the median, and by about 0.3 e at most, in perchlorates, where our DFT code's match a calculation with all the electrons."}, "notes": ["Sites are numbered by element in the order of the structure's list, and are given only where an element's atoms differ by 0.05 e or more.", "A Bader charge is not an oxidation state: in a salt it's usually smaller, and in an alloy it also counts how the atoms share the space.", "Our own script averages the atoms' charges, and gives any maximum of the density on a bond between two like atoms of a non-metal or metalloid to those atoms.", "Electrons between the atoms, as in an electride, count as an atom's unless the density has a maximum there.", "The values leave out spin–orbit coupling."], "values": {"mean_charges_e": {"Hf": 1.78, "Ti": 1.44, "Ni": -0.14, "Pd": -0.46, "As": -0.87}, "charges_of_unlike_sites_e": {"As1": -0.89, "As2": -1.07, "As3": -0.87, "As4": -0.63}, "mean_basin_volumes_Å3": {"Hf": 13.3, "Ti": 10.3, "Ni": 12.6, "Pd": 18.3, "As": 20.2}}, "structure": {"cell": {"a": 6.31, "b": 3.771, "c": 7.43, "beta": 91.35}, "sites": [["Hf", "1a", 0, 0, 0], ["Ti", "1b", 0.0749, 0.5, 0.3788], ["Ti", "1b", 0.568, 0.5, 0.492], ["Ni", "1a", 0.3913, 0, 0.2496], ["Ni", "1a", 0.9069, 0, 0.6288], ["Pd", "1b", 0.1763, 0.5, 0.7521], ["Pd", "1b", 0.6879, 0.5, 0.1136], ["As", "1a", 0.2968, 0, 0.5546], ["As", "1a", 0.7856, 0, 0.3289], ["As", "1b", 0.2923, 0.5, 0.0817], ["As", "1b", 0.764, 0.5, 0.7862]], "relaxed_in": "r²SCAN", "starting_structure": "a calculated one from the Open Quantum Materials Database"}, "ground_state": {"method": "r²SCAN", "program": "our DFT code", "energy_above_hull_meV_per_atom": 13, "magnetic_order": "none"}, "run_times": {"this_property": ["Our DFT code, r²SCAN single point with Bader charges (11 atoms, 480 k-points): 37 s on 16 vCPUs (AMD EPYC)."]}}